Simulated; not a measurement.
{"formula": "Rb3K3CoF8", "space_group": "R-3m", "property": "magnetic ground state among collinear orders", "method": {"name": "r²SCAN+U (U = 2.3 eV on Co)", "program": "dft", "known_error": "On oxides and halides with a U in our tests, it told rightly whether a magnet has a net moment or is an antiferromagnet in 158 of 184, missed measured ordered moments by 0.3 μB on average, and gave an order to 10 of 11 that really have none. Its competing phases and elements may have used any of our builds. Put on one zero, their energies agreed within 0.13 meV per atom in nine of ten, but about one magnetic run in fifty ended in another state."}, "notes": ["The moments are spins alone, and a site's is that within a sphere whose radius is about 0.4 of its atom's shortest bond.", "In our tests on five chlorides and bromides, the gap in r²SCAN with a U was up to 1.5 eV too narrow. We have tested no fluoride, whose gap may be several eV too narrow."], "caution": "Some of these results are doubtful; see the notes after them.", "structure": {"cell": {"a": 7.478, "c": 18.887}, "sites": [["Rb", "9d", 0.5, 0, 0.5], ["K", "9e", 0.5, 0, 0], ["Co", "3a", 0, 0, 0], ["F", "6c", 0, 0, 0.2557], ["F", "18h", 0.1334, 0.8666, 0.0626]], "relaxed_in": "r²SCAN+U (U = 2.3 eV on Co)", "starting_structure": "a calculated one from the Alexandria database"}, "values": {"magnetic_order": "ferromagnetic", "kind_of_order_is_decided_in_this_method": false, "net_moment_μB_per_formula_unit": 3.0, "magnetisation_T": 0.11, "site_moments_μB": {"Co": 2.67}}, "ground_state": {"method": "r²SCAN+U", "program": "dft", "energy_above_hull_meV_per_atom": 42}, "notes_on_the_results": {"notes": ["The magnetic order is undecided, since the lowest states are too close to rank with confidence. One of them has opposed spins and no net moment, and the values are for another. The spins lie 7.5 Å or more apart and hardly couple, so they would be paramagnetic at all but the lowest temperatures.", "This is the lowest state found from five collinear starts. With the full k-points, and relaxed only where that promised a gain, the best other state, in which the share of Co–Co pairs that are opposed is 2/3 at 7.48 Å and 1/3 at 7.63 Å, lies within 0.1 meV per Co of it.", "The electrons with a U may settle in several states, and this is the lowest that a search found in this cell. A run that starts from free atoms' orbitals, with high parallel spins, ends instead in a metal. That lies 67 meV per atom above the lowest state that a search of the orbitals finds, with both on a starting guess that a learned potential had relaxed and DFT hadn't."]}}